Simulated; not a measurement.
{"pair": "Br–Ir", "atomic_numbers": [35, 77], "series": ["Short-range repulsion between Br and another atom", "Short-range repulsion between Ir and another atom"], "about": "The energy of two neutral atoms as they're pushed together, over that of the separate atoms in the same method. It sets how an ion scatters and slows in plasma etching, sputtering and implantation. Each value is that of the lowest electronic state found with the nuclei at rest. A real collision can be too fast to stay in that state, and can eject electrons, and in a solid the neighbours change the last few eV.", "method": "All-electron calculations in PySCF, spin-unrestricted, with scalar relativity (spin-free X2C), Gaussian nuclei, density fitting and no spin–orbit coupling. The basis is Dyall's uncontracted all-electron triple-zeta one, to which we added even-tempered diffuse functions, and d and f functions in its gaps. It has no counterpoise correction. Of the functionals, r²SCAN is the main one, and only ωB97M-V has a term for dispersion.", "search": "At each distance r²SCAN searched the spins and the numbers of filled σ, π, δ and φ orbitals, in the like double-zeta basis, with real orbitals and the symmetry C2v. It moved one electron at a time, tried the neighbouring distances' configurations and orbitals, and tried opposite spins on the two atoms. The other methods ranked up to twelve of its configurations within 2 eV of its lowest, in that basis. Its own lowest few and each of theirs were then run in the triple-zeta basis, where each method gives its lowest. They all start from r²SCAN's orbitals, so they can miss a state that it puts higher or lacks, as where Hartree–Fock would part the two spins further, or slide into another of the same symmetry. No solution's stability was tested, so one may be a saddle point, and too high. For each free atom, up to eight within 2 eV were run in every method. A d-block atom was also run from every high-spin filling of its s and d orbitals, and of their hybrids. Under about 100 eV, Hartree–Fock then made a like search of its own for the pair, and gives the lower of its two results. MP2 and CCSD(T) weren't run on that search's states.", "correlated_methods": "CCSD(T) is unrestricted MP2 in the triple-zeta basis, plus the difference between CCSD(T) and MP2 in the double-zeta one, without its highest empty orbitals. For the pair it's the lowest over the configurations that are lowest in r²SCAN, ωB97M-V or MP2. A run with an amplitude over 0.6 has broken down, and isn't counted, for the pair or for an atom. CCSD(T) also needs the same Hartree–Fock determinant in both bases. So under 100 eV it isn't given where a jump in the difference between their MP2 correlation energies suggests otherwise, as at about 0.2% of points. MP2 and CCSD(T) correlate the outer 16 of the 112 electrons, and are given only at distances where a gap still lies between those and the rest. In MP2 tests of four heavy pairs that freeze shallow shells, that raised the repulsion by up to 4% at 20 to 110 eV, and by up to 16% at a few eV.", "formulas": "ZBL, Kr–C and Molière aren't calculations of this pair. They're the general screened Coulomb formulas that simulators of sputtering and implantation use, with the last two on Firsov's screening length, as in SDTrimSP's manual (Mutzke et al., report IPP 2019-02).", "numerical_checks": "A sample of 89 pairs was searched again, about twice as widely. Atoms with open d shells are the hardest to search, and there is one such atom in 39 of those pairs, and two in 14. Of the sample's 1845 distances, the second search was over 0.05 eV lower at 5 (at worst by 0.08 eV, for Mg–La at 2.2 Å, or 4% of its energy of 2.11 eV), and the first at 4 (at worst by 0.12 eV, for Br–Zr at 2 Å, or 7.1% of its energy of -1.67 eV). At 24 test geometries of 12 pairs, a much finer grid, exact integrals on the same density, and dropping fewer nearly dependent functions each moved r²SCAN's repulsion by at most 0.004 eV, and at most 0.7%.", "lab_check": "This sort of pair hasn't been checked against measurements, which we have only for pairs of noble gases. Pairs of noble gases missed our check against 26 curves of 14 pairs, which were fitted to the scattering of fast beams between 1954 and 1974, and mostly come from one review (Leonas, Sov. Phys. Usp. 15, 266 (1973)). At the middles of those curves, from 0.4 to 78 eV, r²SCAN's closest approach is off by a mean 5.4% (the mark was 5%, the signed mean is +3.7% and the worst 13%), CCSD(T)'s by 5.4% and the ZBL formula's by 9.7%. In its changes between pairs, of a mean 0.61 Å, r²SCAN is off by 21% (the mark was a third), with the right sign in 219 of the 222 over 0.1 Å.", "doubts": ["All the methods lack spin–orbit coupling, which is strong in Ir. In rough tests of six pairs with W, Pt, Pb or Bi (smeared r²SCAN without spin, in the double-zeta basis), it raised the repulsion by 8 to 48% at 2 to 5 eV, and moved it by up to 5% near 35 eV, and by at most 0.6% over 200 eV. So the last few eV are probably too low, and the free atom's spin needn't be the real one's."], "free_atoms_in_r²SCAN": {"Br": {"spin": 1, "highest_filled_level_eV": -7.75}, "Ir": {"spin": 3, "highest_filled_level_eV": -5.71}}, "energies_eV": [{"distance_Å": 0.35, "r²SCAN": 9193.6, "LDA": 9172.5, "PBE0": 9187.7, "ωB97M-V": 9192.5, "Hartree–Fock": 9198.3, "ZBL": 10109.0, "Kr–C": 9126.5, "Molière": 10399.1}, {"distance_Å": 0.4, "r²SCAN": 6313.1, "LDA": 6295.5, "PBE0": 6308.9, "ωB97M-V": 6312.7, "Hartree–Fock": 6319.3, "ZBL": 6958.9, "Kr–C": 6225.4, "Molière": 7420.2}, {"distance_Å": 0.45, "r²SCAN": 4454.3, "LDA": 4439.4, "PBE0": 4451.2, "ωB97M-V": 4454.2, "Hartree–Fock": 4461.1, "ZBL": 4926.2, "Kr–C": 4361.7, "Molière": 5406.5}, {"distance_Å": 0.5, "r²SCAN": 3174.7, "LDA": 3162.1, "PBE0": 3172.4, "ωB97M-V": 3175.0, "Hartree–Fock": 3181.0, "MP2": 3176.5, "CCSD(T)": 3177.7, "ZBL": 3567.0, "Kr–C": 3124.2, "Molière": 4000.3}, {"distance_Å": 0.6, "r²SCAN": 1663.5, "LDA": 1654.9, "PBE0": 1662.1, "ωB97M-V": 1663.7, "Hartree–Fock": 1666.7, "MP2": 1662.3, "CCSD(T)": 1663.5, "ZBL": 1971.2, "Kr–C": 1689.7, "Molière": 2262.7}, {"distance_Å": 0.7, "r²SCAN": 939.9, "LDA": 933.3, "PBE0": 939.2, "ωB97M-V": 940.2, "Hartree–Fock": 943.2, "MP2": 939.1, "CCSD(T)": 940.2, "ZBL": 1148.3, "Kr–C": 963.7, "Molière": 1319.5}, {"distance_Å": 0.8, "r²SCAN": 562.6, "LDA": 557.2, "PBE0": 562.3, "ωB97M-V": 563.0, "Hartree–Fock": 566.6, "MP2": 562.7, "CCSD(T)": 563.8, "ZBL": 695.7, "Kr–C": 571.0, "Molière": 786.1}, {"distance_Å": 0.9, "r²SCAN": 346.7, "LDA": 342.1, "PBE0": 346.6, "ωB97M-V": 347.2, "Hartree–Fock": 351.3, "MP2": 347.3, "CCSD(T)": 348.4, "ZBL": 434.9, "Kr–C": 347.8, "Molière": 475.8}, {"distance_Å": 1.0, "r²SCAN": 215.7, "LDA": 211.7, "PBE0": 215.8, "ωB97M-V": 216.5, "Hartree–Fock": 220.7, "MP2": 216.1, "CCSD(T)": 217.4, "ZBL": 279.0, "Kr–C": 216.2, "Molière": 291.6}, {"distance_Å": 1.1, "r²SCAN": 133.5, "LDA": 130.0, "PBE0": 133.7, "ωB97M-V": 134.5, "Hartree–Fock": 138.6, "MP2": 133.7, "CCSD(T)": 135.0, "ZBL": 183.2, "Kr–C": 136.5, "Molière": 180.6}, {"distance_Å": 1.2, "r²SCAN": 82.51, "LDA": 79.49, "PBE0": 82.68, "ωB97M-V": 83.42, "Hartree–Fock": 87.26, "MP2": 82.38, "CCSD(T)": 83.68, "ZBL": 122.7, "Kr–C": 87.12, "Molière": 112.7}, {"distance_Å": 1.3, "r²SCAN": 50.64, "LDA": 47.97, "PBE0": 50.82, "ωB97M-V": 51.49, "Hartree–Fock": 55.14, "MP2": 50.34, "CCSD(T)": 51.61, "ZBL": 83.77, "Kr–C": 56.13, "Molière": 70.87}, {"distance_Å": 1.4, "r²SCAN": 30.44, "LDA": 28.03, "PBE0": 30.62, "ωB97M-V": 31.23, "Hartree–Fock": 34.73, "MP2": 30.09, "CCSD(T)": 31.27, "ZBL": 58.16, "Kr–C": 36.43, "Molière": 44.82}, {"distance_Å": 1.5, "r²SCAN": 17.52, "LDA": 15.33, "PBE0": 17.7, "ωB97M-V": 18.25, "Hartree–Fock": 21.61, "MP2": 17.2, "CCSD(T)": 18.25, "ZBL": 41.0, "Kr–C": 23.78, "Molière": 28.49}, {"distance_Å": 1.6, "r²SCAN": 9.246, "LDA": 7.255, "PBE0": 9.441, "ωB97M-V": 9.934, "Hartree–Fock": 13.12, "MP2": 9.012, "CCSD(T)": 9.912, "ZBL": 29.31, "Kr–C": 15.6, "Molière": 18.19}, {"distance_Å": 1.8, "r²SCAN": 0.751, "LDA": -0.907, "PBE0": 0.953, "ωB97M-V": 1.324, "Hartree–Fock": 4.094, "MP2": 0.749, "CCSD(T)": 1.309, "ZBL": 15.52, "Kr–C": 6.8, "Molière": 7.5}, {"distance_Å": 2.0, "r²SCAN": -2.297, "LDA": -3.685, "PBE0": -2.114, "ωB97M-V": -1.873, "Hartree–Fock": 0.298, "MP2": -2.137, "CCSD(T)": -1.85, "ZBL": 8.546, "Kr–C": 3.002, "Molière": 3.131}, {"distance_Å": 2.2, "r²SCAN": -3.255, "LDA": -4.291, "PBE0": -3.091, "ωB97M-V": -2.977, "Hartree–Fock": -1.196, "MP2": -3.013, "CCSD(T)": -2.815, "ZBL": 4.847, "Kr–C": 1.339, "Molière": 1.32}], "closest_approach": {"about": "The turning point of a head-on collision with that energy in the centre-of-mass frame, by interpolating each method's energies.", "values": [{"energy_eV": 1, "distance_Å": {"r²SCAN": 1.79, "LDA": 1.73, "PBE0": 1.798, "ωB97M-V": 1.814, "Hartree–Fock": 1.946, "MP2": 1.789, "CCSD(T)": 1.813, "ZBL": 2.796, "Kr–C": 2.273, "Molière": 2.265}, "formulas'_errors_in_%_of_r²SCAN's_distance": {"ZBL": 56.2, "Kr–C": 27.0, "Molière": 26.5}, "of_the_methods_but_Hartree–Fock": {"spread_in_%_of_r²SCAN's_distance": 4.7, "against_ZBL": "all stop the atoms closer together"}}, {"energy_eV": 3, "distance_Å": {"r²SCAN": 1.724, "LDA": 1.679, "PBE0": 1.73, "ωB97M-V": 1.742, "Hartree–Fock": 1.842, "MP2": 1.722, "CCSD(T)": 1.741, "ZBL": 2.376, "Kr–C": 2.0, "Molière": 2.01}, "formulas'_errors_in_%_of_r²SCAN's_distance": {"ZBL": 37.8, "Kr–C": 16.0, "Molière": 16.6}, "of_the_methods_but_Hartree–Fock": {"spread_in_%_of_r²SCAN's_distance": 3.6, "against_ZBL": "all stop the atoms closer together"}}, {"energy_eV": 10, "distance_Å": {"r²SCAN": 1.589, "LDA": 1.56, "PBE0": 1.592, "ωB97M-V": 1.599, "Hartree–Fock": 1.651, "MP2": 1.585, "CCSD(T)": 1.599, "ZBL": 1.946, "Kr–C": 1.707, "Molière": 1.735}, "formulas'_errors_in_%_of_r²SCAN's_distance": {"ZBL": 22.5, "Kr–C": 7.4, "Molière": 9.2}, "of_the_methods_but_Hartree–Fock": {"spread_in_%_of_r²SCAN's_distance": 2.4, "against_ZBL": "all stop the atoms closer together"}}, {"energy_eV": 30, "distance_Å": {"r²SCAN": 1.403, "LDA": 1.388, "PBE0": 1.404, "ωB97M-V": 1.408, "Hartree–Fock": 1.431, "MP2": 1.401, "CCSD(T)": 1.408, "ZBL": 1.593, "Kr–C": 1.445, "Molière": 1.489}, "formulas'_errors_in_%_of_r²SCAN's_distance": {"ZBL": 13.6, "Kr–C": 3.0, "Molière": 6.1}, "of_the_methods_but_Hartree–Fock": {"spread_in_%_of_r²SCAN's_distance": 1.4, "against_ZBL": "all stop the atoms closer together"}}, {"energy_eV": 100, "distance_Å": {"r²SCAN": 1.16, "LDA": 1.154, "PBE0": 1.16, "ωB97M-V": 1.162, "Hartree–Fock": 1.17, "MP2": 1.16, "CCSD(T)": 1.163, "ZBL": 1.253, "Kr–C": 1.169, "Molière": 1.226}, "formulas'_errors_in_%_of_r²SCAN's_distance": {"ZBL": 8.0, "Kr–C": 0.8, "Molière": 5.7}, "of_the_methods_but_Hartree–Fock": {"spread_in_%_of_r²SCAN's_distance": 0.8, "against_ZBL": "all stop the atoms closer together"}}, {"energy_eV": 300, "distance_Å": {"r²SCAN": 0.93, "LDA": 0.927, "PBE0": 0.93, "ωB97M-V": 0.931, "Hartree–Fock": 0.934, "MP2": 0.931, "CCSD(T)": 0.932, "ZBL": 0.983, "Kr–C": 0.931, "Molière": 0.994}, "formulas'_errors_in_%_of_r²SCAN's_distance": {"ZBL": 5.7, "Kr–C": 0.0, "Molière": 6.9}, "of_the_methods_but_Hartree–Fock": {"spread_in_%_of_r²SCAN's_distance": 0.5, "against_ZBL": "all stop the atoms closer together"}}, {"energy_eV": 1000, "distance_Å": {"r²SCAN": 0.689, "LDA": 0.687, "PBE0": 0.688, "ωB97M-V": 0.689, "Hartree–Fock": 0.689, "MP2": 0.688, "CCSD(T)": 0.689, "ZBL": 0.727, "Kr–C": 0.693, "Molière": 0.753}, "formulas'_errors_in_%_of_r²SCAN's_distance": {"ZBL": 5.6, "Kr–C": 0.7, "Molière": 9.4}, "of_the_methods_but_Hartree–Fock": {"spread_in_%_of_r²SCAN's_distance": 0.2, "against_ZBL": "all stop the atoms closer together"}}, {"energy_eV": 3000, "distance_Å": {"r²SCAN": 0.508, "LDA": 0.508, "PBE0": 0.508, "ωB97M-V": 0.508, "Hartree–Fock": 0.509, "MP2": 0.508, "CCSD(T)": 0.508, "ZBL": 0.528, "Kr–C": 0.506, "Molière": 0.55}, "formulas'_errors_in_%_of_r²SCAN's_distance": {"ZBL": 3.9, "Kr–C": -0.4, "Molière": 8.1}, "of_the_methods_but_Hartree–Fock": {"spread_in_%_of_r²SCAN's_distance": 0.1, "against_ZBL": "all stop the atoms closer together"}}]}, "momentum_transfer_cross_section": {"about": "The classical scattering integral of 1 − cos θ over the impact area, at that energy in the centre-of-mass frame, by our own quadrature. A calculated curve counts only where it's positive, so the pair's attraction is left out. The nuclear stopping is the energy that the moving atom loses to one at rest, integrated over the impact area, and so is that area times half its loss in a head-on collision. It's for the elements' mean masses, and leaves out electronic stopping.", "values": [{"energy_eV": 100, "area_Å²": {"r²SCAN": 4.81, "LDA": 4.75, "PBE0": 4.81, "ωB97M-V": 4.83, "Hartree–Fock": 4.9, "MP2": 4.8, "CCSD(T)": 4.83, "ZBL": 5.68, "Kr–C": 4.88, "Molière": 5.29}, "formulas'_errors_in_%_of_r²SCAN's_area": {"ZBL": 18.2, "Kr–C": 1.5, "Molière": 10.1}, "nuclear_stopping": {"Br on Ir": {"energy_in_the_laboratory_eV": 142, "eV_Å²": {"r²SCAN": 282.0, "ZBL": 334.0}}, "Ir on Br": {"energy_in_the_laboratory_eV": 341, "eV_Å²": {"r²SCAN": 679.0, "ZBL": 803.0}}}}, {"energy_eV": 300, "area_Å²": {"r²SCAN": 3.19, "LDA": 3.17, "PBE0": 3.19, "ωB97M-V": 3.19, "Hartree–Fock": 3.21, "MP2": 3.19, "CCSD(T)": 3.2, "ZBL": 3.57, "Kr–C": 3.18, "Molière": 3.57}, "formulas'_errors_in_%_of_r²SCAN's_area": {"ZBL": 11.9, "Kr–C": -0.4, "Molière": 12.0}, "nuclear_stopping": {"Br on Ir": {"energy_in_the_laboratory_eV": 425, "eV_Å²": {"r²SCAN": 562.0, "ZBL": 628.0}}, "Ir on Br": {"energy_in_the_laboratory_eV": 1022, "eV_Å²": {"r²SCAN": 1350.0, "ZBL": 1510.0}}}}, {"energy_eV": 1000, "area_Å²": {"r²SCAN": 1.82, "LDA": 1.81, "PBE0": 1.82, "ωB97M-V": 1.82, "Hartree–Fock": 1.82, "MP2": 1.82, "CCSD(T)": 1.82, "ZBL": 2.01, "Kr–C": 1.82, "Molière": 2.13}, "formulas'_errors_in_%_of_r²SCAN's_area": {"ZBL": 10.7, "Kr–C": 0.4, "Molière": 17.4}, "nuclear_stopping": {"Br on Ir": {"energy_in_the_laboratory_eV": 1416, "eV_Å²": {"r²SCAN": 1070.0, "ZBL": 1180.0}}, "Ir on Br": {"energy_in_the_laboratory_eV": 3406, "eV_Å²": {"r²SCAN": 2570.0, "ZBL": 2840.0}}}}, {"energy_eV": 3000, "area_Å²": {"r²SCAN": 1.01, "LDA": 1.0, "PBE0": 1.01, "ωB97M-V": 1.01, "Hartree–Fock": 1.01, "MP2": 1.01, "CCSD(T)": 1.01, "ZBL": 1.1, "Kr–C": 1.01, "Molière": 1.2}, "formulas'_errors_in_%_of_r²SCAN's_area": {"ZBL": 9.6, "Kr–C": 0.4, "Molière": 19.1}, "nuclear_stopping": {"Br on Ir": {"energy_in_the_laboratory_eV": 4247, "eV_Å²": {"r²SCAN": 1770.0, "ZBL": 1940.0}}, "Ir on Br": {"energy_in_the_laboratory_eV": 10217, "eV_Å²": {"r²SCAN": 4260.0, "ZBL": 4670.0}}}}]}, "electronic_states": {"about": "In r²SCAN. The screening is the energy as a share of the bare nuclei's repulsion. The spin is the excess of electrons with one spin over those with the other, or 2S. Where S² is well over S(S + 1), the determinant mixes several spin states, and its spin needn't be the true ground state's. Other methods' spins are given where their lowest configuration's differs. A dipole is positive if the second atom's end is. The next configuration's energy is over the lowest's, and is given only where one that was run lies within 1 eV. It has to differ in its numbers of σ, π, δ or φ electrons, or of doubly filled orbitals.", "values": [{"distance_Å": 0.35, "screening": 0.0829, "electrons": "40 σ, 48 π, 20 δ, 4 φ", "spin": 0, "S²": 0.0, "highest_filled_level_eV": -4.32, "dipole_D": -3.21, "next_configuration_eV": 0.36, "starts_tried": 15}, {"distance_Å": 0.4, "screening": 0.0651, "electrons": "40 σ, 48 π, 20 δ, 4 φ", "spin": 0, "S²": 0.0, "highest_filled_level_eV": -4.94, "dipole_D": -1.95, "starts_tried": 11}, {"distance_Å": 0.45, "screening": 0.0517, "electrons": "40 σ, 48 π, 20 δ, 4 φ", "spin": 0, "S²": 0.0, "highest_filled_level_eV": -5.86, "dipole_D": -2.01, "starts_tried": 8}, {"distance_Å": 0.5, "screening": 0.0409, "electrons": "40 σ, 48 π, 20 δ, 4 φ", "spin": 0, "S²": 0.0, "highest_filled_level_eV": -5.76, "dipole_D": -3.48, "starts_tried": 7}, {"distance_Å": 0.6, "screening": 0.0257, "electrons": "40 σ, 48 π, 20 δ, 4 φ", "spin": 0, "S²": 0.0, "highest_filled_level_eV": -5.64, "dipole_D": -2.54, "starts_tried": 5}, {"distance_Å": 0.7, "screening": 0.017, "electrons": "40 σ, 48 π, 20 δ, 4 φ", "spin": 0, "S²": 0.0, "highest_filled_level_eV": -5.72, "dipole_D": -2.07, "starts_tried": 5}, {"distance_Å": 0.8, "screening": 0.0116, "electrons": "40 σ, 48 π, 20 δ, 4 φ", "spin": 0, "S²": 0.0, "highest_filled_level_eV": -5.87, "dipole_D": -1.43, "starts_tried": 6}, {"distance_Å": 0.9, "screening": 0.00804, "electrons": "40 σ, 48 π, 20 δ, 4 φ", "spin": 0, "S²": 0.0, "highest_filled_level_eV": -5.77, "dipole_D": -0.4, "starts_tried": 9}, {"distance_Å": 1.0, "screening": 0.00556, "electrons": "41 σ, 47 π, 20 δ, 4 φ", "spin": 2, "S²": 2.0, "highest_filled_level_eV": -4.96, "dipole_D": -1.08, "next_configuration_eV": 0.43, "starts_tried": 12}, {"distance_Å": 1.1, "screening": 0.00378, "electrons": "42 σ, 46 π, 20 δ, 4 φ", "spin": 2, "S²": 2.01, "highest_filled_level_eV": -5.46, "dipole_D": -0.96, "next_configuration_eV": 0.92, "starts_tried": 11}, {"distance_Å": 1.2, "screening": 0.00255, "electrons": "42 σ, 46 π, 20 δ, 4 φ", "spin": 2, "S²": 2.01, "highest_filled_level_eV": -5.26, "dipole_D": -0.36, "next_configuration_eV": 0.93, "starts_tried": 10}, {"distance_Å": 1.3, "screening": 0.0017, "electrons": "42 σ, 46 π, 20 δ, 4 φ", "spin": 2, "S²": 2.01, "highest_filled_level_eV": -5.17, "dipole_D": 0.0, "next_configuration_eV": 0.94, "starts_tried": 16}, {"distance_Å": 1.4, "screening": 0.0011, "electrons": "42 σ, 46 π, 20 δ, 4 φ", "spin": 2, "S²": 2.02, "highest_filled_level_eV": -5.18, "dipole_D": 0.16, "next_configuration_eV": 0.97, "starts_tried": 16}, {"distance_Å": 1.5, "screening": 0.000677, "electrons": "42 σ, 46 π, 20 δ, 4 φ", "spin": 2, "S²": 2.02, "highest_filled_level_eV": -5.28, "dipole_D": 0.2, "starts_tried": 16}, {"distance_Å": 1.6, "screening": 0.000381, "electrons": "42 σ, 46 π, 20 δ, 4 φ", "spin": 2, "S²": 2.02, "highest_filled_level_eV": -5.44, "dipole_D": 0.22, "starts_tried": 18}, {"distance_Å": 1.8, "screening": 3.48e-05, "electrons": "42 σ, 46 π, 20 δ, 4 φ", "spin": 2, "S²": 2.02, "highest_filled_level_eV": -5.07, "dipole_D": 0.38, "next_configuration_eV": 0.53, "starts_tried": 18}, {"distance_Å": 2.0, "screening": -0.000118, "electrons": "42 σ, 46 π, 20 δ, 4 φ", "spin": 2, "S²": 2.02, "highest_filled_level_eV": -4.95, "dipole_D": 0.83, "next_configuration_eV": 0.06, "starts_tried": 20}, {"distance_Å": 2.2, "screening": -0.000185, "electrons": "42 σ, 47 π, 19 δ, 4 φ", "spin": 2, "S²": 2.02, "highest_filled_level_eV": -5.44, "dipole_D": 1.94, "spin_in_other_methods": {"Hartree–Fock": 4}, "next_configuration_eV": 0.21, "starts_tried": 24}]}, "convergence_with_the_basis": [{"distance_Å": 0.5, "r²SCAN_eV": {"double_zeta": 3201.6, "triple_zeta": 3174.7, "quadruple_zeta": 3170.7}, "triple_over_quadruple_in_%": 0.1}, {"distance_Å": 0.9, "r²SCAN_eV": {"double_zeta": 350.6, "triple_zeta": 346.7, "quadruple_zeta": 344.7}, "triple_over_quadruple_in_%": 0.6}, {"distance_Å": 1.4, "r²SCAN_eV": {"double_zeta": 31.06, "triple_zeta": 30.44, "quadruple_zeta": 30.25}, "triple_over_quadruple_in_%": 0.6}, {"distance_Å": 1.6, "r²SCAN_eV": {"double_zeta": 9.548, "triple_zeta": 9.246, "quadruple_zeta": 9.167}, "triple_over_quadruple_in_%": 0.9}], "against_VASP": {"about": "How close VASP's PAW files can come. These are other runs than those above: r²SCAN without spin and with Fermi smearing of 0.3 eV, for the pair and its atoms, so that both codes treat spin and occupations alike. The values are free energies. VASP had its PBE-made files, a cubic box of 11 Å and the stated cutoff. Its error is against PySCF with all electrons, and includes those of its frozen cores, its overlapping spheres, its cutoff and its box, and that of PySCF's basis. The box's reached 3.5% in tests with Cs, at 3 eV. VASP's error is given as a percentage only where the all-electron repulsion is over 3 eV. A null is a run that didn't converge or finish, as VASP's may not where its spheres overlap far.", "values": [{"distance_Å": 1.1, "all_electrons_eV": 133.1, "VASP_eV": {"Br and Ir at 400 eV": 93.84, "Br_GW and Ir_sv_GW at 900 eV": 113.5}, "error_in_%": {"Br and Ir at 400 eV": -29.5, "Br_GW and Ir_sv_GW at 900 eV": -14.7}}, {"distance_Å": 1.2, "all_electrons_eV": 82.14, "VASP_eV": {"Br and Ir at 400 eV": 65.75, "Br_GW and Ir_sv_GW at 900 eV": 73.47}, "error_in_%": {"Br and Ir at 400 eV": -19.9, "Br_GW and Ir_sv_GW at 900 eV": -10.6}}, {"distance_Å": 1.3, "all_electrons_eV": 50.28, "VASP_eV": {"Br and Ir at 400 eV": 44.44, "Br_GW and Ir_sv_GW at 900 eV": 46.64}, "error_in_%": {"Br and Ir at 400 eV": -11.6, "Br_GW and Ir_sv_GW at 900 eV": -7.2}}, {"distance_Å": 1.4, "all_electrons_eV": 30.09, "VASP_eV": {"Br and Ir at 400 eV": 28.53, "Br_GW and Ir_sv_GW at 900 eV": 28.67}, "error_in_%": {"Br and Ir at 400 eV": -5.2, "Br_GW and Ir_sv_GW at 900 eV": -4.8}}, {"distance_Å": 1.5, "all_electrons_eV": 17.19, "VASP_eV": {"Br and Ir at 400 eV": 17.09, "Br_GW and Ir_sv_GW at 900 eV": 16.66}, "error_in_%": {"Br and Ir at 400 eV": -0.6, "Br_GW and Ir_sv_GW at 900 eV": -3.1}}, {"distance_Å": 1.6, "all_electrons_eV": 8.933, "VASP_eV": {"Br and Ir at 400 eV": 9.187, "Br_GW and Ir_sv_GW at 900 eV": 8.737}, "error_in_%": {"Br and Ir at 400 eV": 2.9, "Br_GW and Ir_sv_GW at 900 eV": -2.2}}, {"distance_Å": 1.8, "all_electrons_eV": 0.387, "VASP_eV": {"Br and Ir at 400 eV": 0.584, "Br_GW and Ir_sv_GW at 900 eV": 0.351}}, {"distance_Å": 2.0, "all_electrons_eV": -2.777, "VASP_eV": {"Br and Ir at 400 eV": -2.692, "Br_GW and Ir_sv_GW at 900 eV": -2.796}}, {"distance_Å": 2.2, "all_electrons_eV": -3.623, "VASP_eV": {"Br and Ir at 400 eV": -3.581, "Br_GW and Ir_sv_GW at 900 eV": -3.631}}, {"distance_Å": 2.4, "all_electrons_eV": -3.498, "VASP_eV": {"Br and Ir at 400 eV": -3.468, "Br_GW and Ir_sv_GW at 900 eV": -3.496}}]}, "run_times": ["a free atom's levels in PySCF, in r²SCAN and then Hartree–Fock, to choose its frozen core, 2 runs (1 atoms): 5 to 10 s each on 16 vCPUs (AMD EPYC).", "all-electron runs of a free atom in PySCF: a search of its configurations in r²SCAN, and then LDA, PBE0, ωB97M-V, Hartree–Fock, MP2 and CCSD(T), 2 runs (1 atoms): 47 to 340 s each on 16 vCPUs (AMD EPYC).", "all-electron runs of the pair at each distance in PySCF: a search of its configurations in r²SCAN, and then LDA, PBE0, ωB97M-V, Hartree–Fock, MP2 and CCSD(T) (2 atoms): 4,432 s on 32 vCPUs (Intel Xeon).", "a search of the pair's configurations, in all-electron Hartree–Fock in PySCF (2 atoms): 2,425 s on 32 vCPUs (AMD EPYC).", "all-electron runs of a free atom in PySCF, from each high-spin filling of its s and d orbitals: r²SCAN, LDA, PBE0, ωB97M-V, Hartree–Fock, MP2 and CCSD(T) (1 atoms): 779 s on 16 vCPUs (AMD EPYC).", "all-electron r²SCAN single points without spin in PySCF, of the pair and its atoms (2 atoms): 245 s on 16 vCPUs (AMD EPYC)."]}